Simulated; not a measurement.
{"formula": "ScN", "space_group": "Fm-3m", "property": "point defect", "of": {"defect": "interstitial H"}, "method": {"name": "HSE06 supercell at one k-point, with the atoms relaxed from where r²SCAN left them after a search in PBEsol, and corrected for its size, with r²SCAN's changes of energy in a larger supercell of 128 atoms", "program": "VASP 6.6.1, with our DFT code for the band gap and the permittivities, and pydefect 0.10.1 for the correction", "known_error": "Hydrogen's levels were 0.09 eV from measured ones on average in eight semiconductors; those tests had no larger supercell and no relaxation in the hybrid."}, "notes": ["Charges from +1 to −1 were calculated, in a supercell of 54 atoms whose images lie 9.5 Å apart. There, at one mean-value k-point, away from Γ, VASP relaxed nine defect structures with PBEsol, and then, with r²SCAN, the best at each charge that the defect held. A relaxation stops, often at its first step in the second functional, once it is predicted to gain under 4 meV more in the first or 8 meV in the second, and that gain is counted. One that runs out of steps may have up to 50 meV left. The size correction (after Kumagai and Oba) uses a static permittivity of 50.", "Only the nearest neighbours are listed, so longer bonds may be left out.", "A shallow level's depth isn't the hybrid's own, since the model takes its mass and permittivity from the study in r²SCAN."], "caution": "Some of these results are doubtful; see the notes after them.", "values": {"host_band_gap_eV": 0.92, "stable_charges": [1, 0], "transition_levels": [{"charges": "+1/0", "above_valence_band_eV": 0.92, "below_conduction_band_eV": 0.0, "kind": "shallow donor"}]}, "structure": {"cell": {"a": 4.498}, "sites": [["Sc", "4a", 0, 0, 0], ["N", "4b", 0.5, 0.5, 0.5]], "relaxed_in": "r²SCAN", "starting_structure": "a measured one from the Crystallography Open Database"}, "ground_state": {"method": "r²SCAN", "program": "our DFT code", "energy_above_hull_meV_per_atom": 0, "magnetic_order": "none"}, "notes_on_the_results": {"notes": ["VASP then relaxed the perfect cell and four of the defect's structures in HSE06, on the same lattice. The perfect cell's atoms hardly moved. The valence-band top is the perfect cell's highest level, moved by r²SCAN's step from its k-point to the true top, and the gap of 0.9 eV is HSE06's by our DFT code.", "With r²SCAN, VASP also relaxed the states that are stable or nearly so in a larger supercell, of 128 atoms whose images lie 12.7 Å apart, and corrected them likewise. That changed their energies by −0.05 eV at +1. HSE06 wasn't run in that cell, and its energies at those charges are given the same changes.", "As the Fermi level rises through the gap, the defect's charge goes from +1 to 0. (+1/0) is shallow: no deeper state of its electron was found, and a hydrogen-like model with a calculated band mass of 0.25 free-electron masses binds it by under 0.01 eV. No negative state was found to be stable in the gap.", "Counting from the valence-band top, the study from r²SCAN's energies, in the same gap, has (+1/0) shallow, under 0.01 eV from the conduction-band bottom by a hydrogen-like model.", "At a charge of +1, it has 1 N at 1.03 Å.", "The defect's own relaxation in HSE06 gained 0.01 eV at +1, 0.01 eV at 0 and 0.00 eV at −1.", "From H₂ gas at 1000 K and 1 bar, whatever else that would form, H⁺ costs 0.57 eV with the Fermi level at the valence-band top.", "These further numbers aren't settled. Another state at a charge of 0 isn't counted, since some of the charge is in a band. If it is counted, then by HSE06's own states, at +1, 0 and −1, (+1/0) lies 0.73 eV inside the conduction band. The energy of so spread an electron depends on the cell. At its one k-point, the perfect crystal's lowest empty level lies 0.99 eV above the conduction-band bottom, and the electron gains up to 0.21 eV by exchange with itself.", "The remaining notes are on the crystal's structure and ground state.", "In r²SCAN, a gap as narrow as this crystal's is often half the real one, or less."]}, "run_times": {"this_property": ["Our DFT code, r²SCAN single point (2 atoms, 7×7×7 k-mesh): 4 s on 4 vCPUs (AMD EPYC).", "Our DFT code, HSE06 single point with band energies (2 atoms, 9×9×9 k-mesh, bands at 1 k-point): 7 s on 16 vCPUs (AMD EPYC).", "Our DFT code, r²SCAN single point with band energies (2 atoms, 9×9×9 k-mesh, bands at 4 k-points): 3 s on 4 vCPUs (AMD EPYC).", "Our DFT code, r²SCAN DFPT Γ-point phonons, permittivity and Born charges with their ground state (2 atoms, 10×10×10 k-mesh, 14×14×14 k-mesh for the density and further k-points of its own for the field's response): 13 s on 4 vCPUs (AMD EPYC).", "pydefect, finite-size charge corrections, 12 runs: 1 to 3 s each on 4 vCPUs (AMD EPYC), summing to 30 s.", "Its runs, timed or not, include those on the perfect crystal, and the semilocal search for the defect's structures."]}}